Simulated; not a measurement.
{"formula": "Hf2RuRh", "space_group": "Pmma", "property": "orbital make-up of the electronic states", "method": {"name": "r²SCAN, with Löwdin's projections of the states", "program": "our DFT code", "known_error": "In our tests on 61 crystals, our DFT code and VASP agreed within 0.05 eV on a centre and 1 point on a share nine times in ten, but another choice of orbitals often changes a share by 10 to 60% of itself, and typically moves a centre by 0.1 eV, or by 0.3 for an early metal's d and 0.7 for a metal's p."}, "notes": ["Our DFT code projects the states on free atoms' orbitals, made orthogonal by Löwdin's method, and our own script averages over energy, so counts and shares are approximate.", "A shell's centre is the mean energy of the middle 80% of its filled states, over all its element's atoms, and its marks are the means around their 10% and 90% points. Its count includes its share of the bonds, so a formally empty shell has one too.", "Energies are from the Fermi level, and states are counted down to −12 eV, or −17 for Hf 5d. A shell may have gaps between its marks, so its centre is a mean and needn't be a level. Weight in a distant band can pull a mark far out, and the centre too.", "Densities of states are of both spins, and are converged to about 5%, except beside narrow peaks and in dips. Those at the Fermi level are averaged over about 0.1 eV, so beside a steep edge they take in its tail.", "The rest of the states lies in shells that aren't named, such as most elements' outer s, or in no orbital, as between the atoms. Most metals' empty p shells aren't projected on, so their neighbours' counts and shares take in part of that weight.", "These states are calculated without spin–orbit coupling, which would split Hf 5d."], "structure": {"cell": {"a": 4.583, "b": 3.243, "c": 9.154}, "sites": [["Hf", "2e", 0.25, 0, 0.1231], ["Hf", "2e", 0.25, 0, 0.6265], ["Ru", "2f", 0.25, 0.5, 0.8741], ["Rh", "2f", 0.25, 0.5, 0.3738]], "relaxed_in": "r²SCAN", "starting_structure": "a calculated one from the Alexandria database"}, "values": {"filled_shells": {"Hf 5d": {"electrons_per_atom": 2.9, "centre_eV": -3.36, "lower_mark_eV": -5.2, "upper_mark_eV": -1.0}, "Ru 4d": {"electrons_per_atom": 7.4, "centre_eV": -3.11, "lower_mark_eV": -4.8, "upper_mark_eV": -1.8}, "Rh 4d": {"electrons_per_atom": 8.3, "centre_eV": -3.56, "lower_mark_eV": -5.0, "upper_mark_eV": -1.9}}, "states_at_the_fermi_level_per_eV_per_atom": 0.7, "mean_states_per_eV_per_atom_in_ranges_from_the_fermi_level": {"−1.5 to 0 eV": 0.32, "−0.3 to 0 eV": 0.55, "0 to 0.3 eV": 0.82, "0 to 1.5 eV": 1.02}, "shares_at_the_fermi_level_percent": {"Hf 5d": 42, "Rh 4d": 29, "Ru 4d": 17, "the rest": 12}, "states_at_the_fermi_level_per_eV_per_atom_of_its_element": {"Hf 5d": 0.59, "Ru 4d": 0.47, "Rh 4d": 0.8}}, "ground_state": {"method": "r²SCAN", "program": "our DFT code", "energy_above_hull_meV_per_atom": 45, "magnetic_order": "none"}, "notes_on_the_results": {"notes": ["Within 1.5 eV of the Fermi level the density of states, per eV and atom and averaged over about 0.1 eV, is highest (1.34) at the upper end of that range. Within 1.5 eV of the Fermi level it is lowest (0.20) at −0.85 eV."]}, "run_times": {"this_property": ["Our DFT code, r²SCAN single point with density of states (8 atoms, 352 k-points, 1,960-point k-mesh for the density of states): 39 s on 16 vCPUs (Intel Xeon)."]}}